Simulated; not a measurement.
{"formula": "Sr4Sb6O19", "space_group": "I23", "property": "infrared spectrum", "method": {"name": "r²SCAN, from the harmonic vibrations at Γ and the Born charges", "program": "dft", "known_error": "In our tests of r²SCAN on 200 measured infrared and Raman lines of 41 crystals, half of the frequencies were within 1.6% and nine in ten within 7%, soft ones worst, but no intensity was compared with a measurement."}, "notes": ["By symmetry, the optical modes are 6A + 6E, seen in Raman spectra alone; and 22T, seen in both Raman and infrared spectra.", "Only a few kinds of bond are examined in naming a mode's motion, so it may also stretch others.", "The lines are at their harmonic, transverse frequencies. Stability away from Γ wasn't calculated. Intensities are areas, averaged over directions and for a mole of the formula as it's written. A relative one has the largest as 100, and is null where symmetry forbids the line. Only the main shares of the kinetic energy are given.", "The values leave out spin–orbit coupling.", "The remaining notes are on the crystal's structure and ground state.", "The gap in r²SCAN is typically 20 to 30% too narrow, by our tests."], "values": {"infrared_active_lines": 22, "strongest_line_cm-1": 662, "its_intensity_km_per_mol": 4520, "total_intensity_km_per_mol": 19200, "highest_polar_longitudinal_frequency_cm-1": 777, "lines": [{"frequency_cm-1": 79, "symmetry": "T", "relative_intensity": 2, "raman_active": true, "kinetic_energy": "Sr 57%, O 22%, Sb 22%"}, {"frequency_cm-1": 92, "symmetry": "T", "relative_intensity": 6, "raman_active": true, "kinetic_energy": "Sr 75%"}, {"frequency_cm-1": 109, "symmetry": "T", "relative_intensity": 0, "raman_active": true, "kinetic_energy": "Sr 43%, Sb 38%, O 19%"}, {"frequency_cm-1": 124, "symmetry": "E", "relative_intensity": null, "raman_active": true, "kinetic_energy": "Sr 99%"}, {"frequency_cm-1": 130, "symmetry": "T", "relative_intensity": 0, "raman_active": true, "kinetic_energy": "Sr 58%, Sb 29%"}, {"frequency_cm-1": 139, "symmetry": "A", "relative_intensity": null, "raman_active": true, "kinetic_energy": "O 83%, Sr 17%"}, {"frequency_cm-1": 158, "symmetry": "T", "relative_intensity": 8, "raman_active": true, "kinetic_energy": "Sb 52%, O 27%, Sr 22%"}, {"frequency_cm-1": 185, "symmetry": "A", "relative_intensity": null, "raman_active": true, "kinetic_energy": "Sr 76%, O 16%"}, {"frequency_cm-1": 192, "symmetry": "T", "relative_intensity": 26, "raman_active": true, "kinetic_energy": "Sb 63%, O 35%"}, {"frequency_cm-1": 199, "symmetry": "T", "relative_intensity": 0, "raman_active": true, "kinetic_energy": "Sb 59%, O 35%"}, {"frequency_cm-1": 207, "symmetry": "T", "relative_intensity": 0, "raman_active": true, "kinetic_energy": "O 59%, Sb 37%"}, {"frequency_cm-1": 235, "symmetry": "A", "relative_intensity": null, "raman_active": true, "kinetic_energy": "Sb 73%, O 19%"}, {"frequency_cm-1": 276, "symmetry": "T", "relative_intensity": 0, "raman_active": true, "kinetic_energy": "O 93%"}, {"frequency_cm-1": 297, "symmetry": "T", "relative_intensity": 11, "raman_active": true, "kinetic_energy": "O 87%"}, {"frequency_cm-1": 306, "symmetry": "E", "relative_intensity": null, "raman_active": true, "kinetic_energy": "Sb 85%"}, {"frequency_cm-1": 338, "symmetry": "E", "relative_intensity": null, "raman_active": true, "kinetic_energy": "O 96%"}, {"frequency_cm-1": 350, "symmetry": "T", "relative_intensity": 38, "raman_active": true, "kinetic_energy": "O 96%"}, {"frequency_cm-1": 359, "symmetry": "T", "relative_intensity": 41, "raman_active": true, "kinetic_energy": "O 73%, Sb 26%"}, {"frequency_cm-1": 373, "symmetry": "T", "relative_intensity": 50, "raman_active": true, "kinetic_energy": "O 87%"}, {"frequency_cm-1": 435, "symmetry": "T", "relative_intensity": 7, "raman_active": true, "kinetic_energy": "O 92%"}, {"frequency_cm-1": 454, "symmetry": "A", "relative_intensity": null, "raman_active": true, "kinetic_energy": "O 87%"}, {"frequency_cm-1": 466, "symmetry": "T", "relative_intensity": 0, "raman_active": true, "kinetic_energy": "O 80%, Sb 20%", "motion": "stretches Sb–O"}, {"frequency_cm-1": 482, "symmetry": "T", "relative_intensity": 5, "raman_active": true, "kinetic_energy": "O 92%"}, {"frequency_cm-1": 487, "symmetry": "E", "relative_intensity": null, "raman_active": true, "kinetic_energy": "O 95%"}, {"frequency_cm-1": 541, "symmetry": "T", "relative_intensity": 51, "raman_active": true, "kinetic_energy": "O 90%", "motion": "stretches Sb–O"}, {"frequency_cm-1": 557, "symmetry": "T", "relative_intensity": 62, "raman_active": true, "kinetic_energy": "O 88%", "motion": "stretches Sb–O"}, {"frequency_cm-1": 576, "symmetry": "A", "relative_intensity": null, "raman_active": true, "kinetic_energy": "O 99%", "motion": "stretches Sb–O"}, {"frequency_cm-1": 584, "symmetry": "T", "relative_intensity": 10, "raman_active": true, "kinetic_energy": "O 92%", "motion": "stretches Sb–O"}, {"frequency_cm-1": 606, "symmetry": "E", "relative_intensity": null, "raman_active": true, "kinetic_energy": "O 98%", "motion": "stretches Sb–O"}, {"frequency_cm-1": 639, "symmetry": "A", "relative_intensity": null, "raman_active": true, "kinetic_energy": "O 95%", "motion": "stretches Sb–O"}, {"frequency_cm-1": 662, "symmetry": "T", "relative_intensity": 100, "raman_active": true, "kinetic_energy": "O 98%", "motion": "stretches Sb–O"}, {"frequency_cm-1": 705, "symmetry": "T", "relative_intensity": 0, "raman_active": true, "kinetic_energy": "O 94%", "motion": "stretches Sb–O"}, {"frequency_cm-1": 770, "symmetry": "T", "relative_intensity": 4, "raman_active": true, "kinetic_energy": "O 96%", "motion": "stretches Sb–O"}, {"frequency_cm-1": 782, "symmetry": "E", "relative_intensity": null, "raman_active": true, "kinetic_energy": "O 97%", "motion": "stretches Sb–O"}]}, "structure": {"cell": {"a": 9.382}, "sites": [["Sr", "8c", 0.147, 0.147, 0.147], ["Sb", "12e", 0.162, 0.5, 0], ["O", "2a", 0, 0, 0], ["O", "12d", 0.3599, 0, 0], ["O", "24f", 0.0108, 0.2885, 0.6657]], "relaxed_in": "r²SCAN", "starting_structure": "a calculated one from the Alexandria database"}, "ground_state": {"method": "r²SCAN", "program": "dft", "energy_above_hull_meV_per_atom": 32, "magnetic_order": "none"}, "notes_on_the_results": {"notes": ["The Born charges, as means over directions and each element's atoms, are 2.52 for Sr, 4.61 for Sb and −1.99 for O. A line's dipole needn't follow from the mean Born charges, since their principal values run from −3.10 to −1.24 for O. A flat surface's strongest phonon polariton, at which the permittivity is −1, lies at 717 cm⁻¹."]}, "run_times": {"this_property": ["r²SCAN DFPT Γ-point phonons, permittivity and Born charges with their ground state (29 atoms, 32 k-points, further k-points of its own for the field's response): 81 s on 16 vCPUs (Intel Xeon)."]}}